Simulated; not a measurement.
{"material": "amorphous Ga₂Ge₂O₇ on monolayer WSe₂", "family": "amorphous insulators on monolayer channels", "design": {"channel": "WSe2", "host": "Ga", "guest": "Ge", "share": 0.5, "nitrogen": 0}, "what": "one periodic stack of amorphous Ga₂Ge₂O₇ and monolayer WSe₂, with two interfaces", "formula": "Ga26W12Ge26H8O95Se24", "method": "A stack is periodic, with one perfect trigonal prismatic sheet of 12 formula units between the two faces of a film of the insulator. The film was melted and quenched alone by the learned potential PET-MAD, with every mass set to 25 u, and four hydrogens on each face, which extra anions balance (two H₂O in an oxide). Restraints kept it within 21 Å, the anions apart, and each hydrogen on an anion near its face. That potential, with D3's dispersion, laid the sheet on the film and set the stack's height. Then r²SCAN+rVV10 relaxed its atoms for up to about eight steps at Γ, and r²SCAN at one other k-point lined up the sheet and the film's middle by the potentials at their atoms. The insulator's edges are medians over 6 cells of the glass alone, which PET-MAD quenched and r²SCAN relaxed. They are from PBE0 with 1/ε∞ of exact exchange, in one snapshot of PET-MAD's zero-point and 300 K vibrations. The sheet is cut from the 2H crystal, as r²SCAN+rVV10 relaxes that. Its edges are the free sheet's in HSE06, each moved as spin–orbit coupling moves r²SCAN's. The code is our DFT code, but for the crystal, the spin–orbit shifts and the glass's ε∞, which are VASP's.", "check_against_measurements": {"summary": "This method failed its check, against 20 barriers for holes by photoemission on MoS₂ and WS₂ of one or more layers. A change of insulator was 1.31 eV off (root mean square), where 0.5 was allowed and predicting no change gives 1.28. The values were 1.0 eV off, and the worst, one each of TiO₂ and ZnO, 2.5 eV. Three changes of channel on silica were 0.95 eV off, against 0.57. Six conduction edges by internal photoemission were from 0.4 eV too low to 1.4 eV too high. These figures are from before hydrogen was tethered to the anions in the melt. The channel's gap, which the barrier for electrons subtracts, is unchecked, as are the density, the permittivity and the bonds.", "properties": {}}, "caveats": ["The barriers rest on the dipoles of the film's faces, which the potential and the assumed amount of hydrogen set, and the standard errors leave that out. The potential feels no long-range field, and nothing keeps a film unpolarised. So a stack's barriers are for the film's middle, between faces whose own can differ by 2 eV. An insulator that is grown on a sheet may meet it quite differently, and its screening of the sheet's gap isn't included.", "A stack has a gap if r²SCAN gives it over 0.3 eV at its one k-point. The others are averaged in, and the mean is unsound if they are the majority.", "By our own rule, a cell is partly crystallised if its cations' strongest Bragg peak is over half a perfect crystal's. Glassy ones have 0.15 to 0.4 of it, and some lie between.", "The hybrid's gaps of these glasses can miss those of real films by about 2 eV either way. Silica's is 9.9 eV against a measured 8.9 (Afanas'ev and Stesmans, 2000).", "The quick quench leaves defects in some films, such as molecules of water, or silicon with under four anions."], "this_stack": {"electron_barrier_ev": -0.759, "hole_barrier_ev": 4.698, "r2scan_gap_at_one_k_point_ev": 0.993}, "mean_of_all_stacks": {"electron_barrier_ev": -0.627, "hole_barrier_ev": 4.566, "percent_with_a_gap": 93.75}, "partly_crystallised": false, "strongest_bragg_peak_of_the_cations": 0.231, "closest_pair_across_without_hydrogen": {"atoms": "Se–O", "angstrom": 2.99}, "hydrogens_on_no_anion": 0, "oxygens_with_two_or_more_hydrogens": 0, "quench_ps": 15.0, "structure_from_learned_potential": {"lattice_angstrom": [[11.424, 0.0, 0.0], [-5.712, 9.894, 0.0], [0.0, 0.0, 27.947]], "sites_fractional": [["W", 0.1789, 0.6859, 0.0589], ["Se", 0.8467, 0.3551, 0.0009], ["Se", 0.8458, 0.3537, 0.1186], ["W", 0.3452, 0.0194, 0.0585], ["Se", 0.0123, 0.6861, 0.9991], ["Se", 0.0127, 0.6879, 0.1184], ["W", 0.1782, 0.1862, 0.0581], ["Se", 0.8455, 0.8533, 0.9985], ["Se", 0.8435, 0.8517, 0.1164], ["W", 0.3452, 0.5194, 0.0583], ["Se", 0.0115, 0.187, 0.9988], ["Se", 0.012, 0.1866, 0.1174], ["W", 0.5118, 0.8524, 0.0587], ["Se", 0.1789, 0.5199, 0.9989], ["Se", 0.18, 0.52, 0.1186], ["W", 0.5121, 0.3534, 0.0585], ["Se", 0.1785, 0.0191, 0.9989], ["Se", 0.1781, 0.0195, 0.1176], ["W", 0.6775, 0.685, 0.0576], ["Se", 0.3454, 0.3524, 0.9987], ["Se", 0.3444, 0.3523, 0.1175], ["W", 0.8446, 0.02, 0.0582], ["Se", 0.5113, 0.6863, 0.9985], ["Se", 0.512, 0.6853, 0.1178], ["W", 0.6785, 0.1862, 0.0593], ["Se", 0.3452, 0.8527, 0.9992], ["Se", 0.3455, 0.8532, 0.1182], ["W", 0.8459, 0.5214, 0.0591], ["Se", 0.5129, 0.1863, 0.9994], ["Se", 0.5111, 0.1865, 0.1182], ["W", 0.0119, 0.8527, 0.0582], ["Se", 0.6792, 0.5187, 0.9986], ["Se", 0.6782, 0.5203, 0.1178], ["W", 0.0136, 0.3543, 0.0589], ["Se", 0.6781, 0.0202, 0.9992], ["Se", 0.6786, 0.0189, 0.1184], ["O", 0.066, 0.4512, 0.6326], ["Ge", 0.1833, 0.9034, 0.4694], ["Ga", 0.6102, 0.6442, 0.237], ["Ge", 0.4181, 0.7714, 0.6167], ["Ga", 0.612, 0.8693, 0.288], ["Ga", 0.5633, 0.5027, 0.7371], ["Ge", 0.5632, 0.7153, 0.807], ["Ga", 0.9733, 0.0385, 0.4461], ["O", 0.3823, 0.4159, 0.7577], ["Ge", 0.6367, 0.3997, 0.642], ["O", 0.0486, 0.1923, 0.2832], ["O", 0.9657, 0.5218, 0.3826], ["O", 0.2308, 0.9828, 0.3546], ["Ge", 0.9798, 0.2987, 0.7827], ["O", 0.5614, 0.4438, 0.4658], ["O", 0.7613, 0.9583, 0.5564], ["O", 0.1595, 0.4014, 0.5466], ["Ge", 0.2128, 0.0744, 0.8578], ["O", 0.705, 0.1237, 0.7289], ["O", 0.2647, 0.0904, 0.6199], ["O", 0.6656, 0.6612, 0.3025], ["O", 0.7894, 0.5488, 0.6238], ["O", 0.843, 0.887, 0.4732], ["O", 0.9815, 0.9198, 0.7823], ["Ga", 0.057, 0.9318, 0.3634], ["Ge", 0.7268, 0.5491, 0.4886], ["Ga", 0.9347, 0.5117, 0.6139], ["O", 0.4877, 0.8303, 0.6735], ["O", 0.0179, 0.6597, 0.5765], ["O", 0.2816, 0.1691, 0.805], ["O", 0.0931, 0.4579, 0.3015], ["Ge", 0.6424, 0.1329, 0.6733], ["O", 0.0086, 0.5884, 0.6823], ["O", 0.3492, 0.0184, 0.4521], ["O", 0.0009, 0.1553, 0.6023], ["O", 0.6132, 0.033, 0.2919], ["O", 0.7061, 0.5161, 0.768], ["Ge", 0.5692, 0.3424, 0.3523], ["O", 0.5537, 0.46, 0.676], ["O", 0.7472, 0.2097, 0.9041], ["Ge", 0.8039, 0.8415, 0.5313], ["Ga", 0.1078, 0.0837, 0.2511], ["Ga", 0.1234, 0.3656, 0.4784], ["O", 0.762, 0.928, 0.73], ["O", 0.9734, 0.0319, 0.3796], ["O", 0.4632, 0.0577, 0.5826], ["Ga", 0.761, 0.2973, 0.8489], ["O", 0.2602, 0.3322, 0.6285], ["O", 0.9713, 0.0002, 0.6631], ["O", 0.4592, 0.8076, 0.4447], ["O", 0.5239, 0.7666, 0.3431], ["O", 0.8409, 0.4907, 0.3049], ["Ge", 0.3672, 0.0624, 0.3916], ["O", 0.1869, 0.9013, 0.5322], ["O", 0.2377, 0.5781, 0.7222], ["O", 0.686, 0.4054, 0.8589], ["O", 0.9782, 0.3347, 0.7217], ["Ge", 0.0443, 0.743, 0.7098], ["Ga", 0.0129, 0.5503, 0.4455], ["O", 0.8566, 0.2212, 0.34], ["O", 0.7175, 0.3122, 0.6622], ["O", 0.7969, 0.9398, 0.2985], ["O", 0.5056, 0.8459, 0.566], ["O", 0.1524, 0.7396, 0.4514], ["Ga", 0.9133, 0.0971, 0.3316], ["O", 0.1811, 0.8935, 0.6946], ["O", 0.7401, 0.433, 0.526], ["O", 0.3496, 0.1347, 0.8972], ["O", 0.3104, 0.4233, 0.272], ["Ga", 0.3183, 0.9741, 0.6513], ["O", 0.2935, 0.3606, 0.4602], ["O", 0.8752, 0.3478, 0.5772], ["O", 0.7113, 0.7934, 0.6414], ["O", 0.6196, 0.6246, 0.841], ["O", 0.5007, 0.3141, 0.2955], ["O", 0.156, 0.3449, 0.7912], ["O", 0.013, 0.189, 0.4765], ["O", 0.5323, 0.3314, 0.593], ["Ge", 0.0146, 0.8045, 0.8117], ["O", 0.4328, 0.4919, 0.5449], ["O", 0.156, 0.1662, 0.714], ["O", 0.9876, 0.0069, 0.2013], ["O", 0.9009, 0.1254, 0.7924], ["O", 0.8853, 0.6846, 0.8477], ["Ge", 0.728, 0.0313, 0.7744], ["Ga", 0.013, 0.3103, 0.5877], ["O", 0.7082, 0.0718, 0.6277], ["Ge", 0.3051, 0.456, 0.5862], ["O", 0.3504, 0.5981, 0.6208], ["O", 0.8079, 0.7323, 0.2303], ["Ga", 0.8545, 0.8096, 0.2938], ["Ge", 0.7259, 0.554, 0.829], ["O", 0.9086, 0.7581, 0.352], ["Ge", 0.2374, 0.2516, 0.7637], ["O", 0.9255, 0.3845, 0.818], ["Ge", 0.4021, 0.3444, 0.2537], ["Ga", 0.141, 0.1538, 0.6445], ["O", 0.2766, 0.808, 0.6179], ["O", 0.0391, 0.9416, 0.2931], ["O", 0.2838, 0.1859, 0.2319], ["Ge", 0.5822, 0.8413, 0.4025], ["O", 0.4177, 0.2467, 0.3896], ["O", 0.3502, 0.2095, 0.5239], ["Ga", 0.619, 0.7981, 0.6936], ["O", 0.858, 0.5968, 0.4464], ["Ga", 0.8473, 0.5869, 0.374], ["O", 0.4741, 0.0831, 0.6819], ["O", 0.0482, 0.7094, 0.7703], ["Ga", 0.2952, 0.6973, 0.4675], ["O", 0.1644, 0.2981, 0.3653], ["O", 0.2573, 0.6834, 0.5314], ["Ge", 0.418, 0.3751, 0.5018], ["Ge", 0.5828, 0.6288, 0.3586], ["O", 0.9401, 0.3925, 0.4816], ["O", 0.6587, 0.5123, 0.3725], ["O", 0.5221, 0.4705, 0.2162], ["O", 0.3908, 0.6441, 0.817], ["Ge", 0.1844, 0.7627, 0.5612], ["Ge", 0.4035, 0.1693, 0.5774], ["Ga", 0.9289, 0.9318, 0.7226], ["O", 0.7137, 0.662, 0.5274], ["Ge", 0.0858, 0.4867, 0.6938], ["Ge", 0.7984, 0.3199, 0.519], ["O", 0.6389, 0.8889, 0.8139], ["O", 0.1531, 0.9016, 0.8491], ["Ge", 0.1656, 0.3583, 0.3072], ["O", 0.563, 0.7723, 0.2335], ["Ga", 0.3208, 0.3478, 0.3962], ["O", 0.7055, 0.0083, 0.3942], ["Ga", 0.9326, 0.4063, 0.3309], ["O", 0.4842, 0.0333, 0.366], ["O", 0.0854, 0.9536, 0.4379], ["O", 0.0888, 0.1037, 0.8825], ["O", 0.8994, 0.7559, 0.6945], ["O", 0.6856, 0.1507, 0.5157], ["Ga", 0.831, 0.7302, 0.63], ["Ga", 0.62, 0.0278, 0.5649], ["Ga", 0.6687, 0.1236, 0.3576], ["O", 0.5655, 0.6699, 0.7438], ["O", 0.6637, 0.1214, 0.8175], ["O", 0.6859, 0.295, 0.3664], ["O", 0.4229, 0.4927, 0.3602], ["Ga", 0.8425, 0.9881, 0.6166], ["O", 0.1741, 0.525, 0.4459], ["O", 0.6475, 0.7283, 0.4103], ["O", 0.91, 0.8559, 0.5813], ["Ga", 0.2995, 0.5232, 0.7716], ["H", 0.5215, 0.0168, 0.2923], ["H", 0.8563, 0.8084, 0.2084], ["H", 0.8865, 0.5485, 0.278], ["H", 0.9228, 0.0367, 0.2045], ["H", 0.0148, 0.0796, 0.8604], ["H", 0.6301, 0.0636, 0.8455], ["H", 0.7442, 0.2609, 0.9308], ["H", 0.4299, 0.2077, 0.8828]]}, "structure_after_r2scan": {"lattice_angstrom": [[11.424, 0.0, 0.0], [-5.712, 9.894, 0.0], [0.0, 0.0, 27.947]], "sites_fractional": [["W", 0.1671, 0.7042, 0.0558], ["Se", 0.834, 0.3726, 0.9977], ["Se", 0.8341, 0.372, 0.1158], ["W", 0.3345, 0.0381, 0.0554], ["Se", 0.001, 0.7046, 0.9957], ["Se", 0.0013, 0.7056, 0.1158], ["W", 0.1672, 0.2035, 0.0555], ["Se", 0.834, 0.8714, 0.9954], ["Se", 0.8312, 0.8683, 0.1139], ["W", 0.3336, 0.5371, 0.0554], ["Se", 0.0006, 0.2046, 0.996], ["Se", 0.0007, 0.204, 0.1153], ["W", 0.5006, 0.8705, 0.0557], ["Se", 0.1666, 0.5373, 0.9959], ["Se", 0.1683, 0.5382, 0.1157], ["W", 0.501, 0.371, 0.0557], ["Se", 0.1671, 0.0371, 0.9957], ["Se", 0.1681, 0.0372, 0.1151], ["W", 0.6656, 0.703, 0.0546], ["Se", 0.334, 0.3702, 0.9957], ["Se", 0.3336, 0.3704, 0.1153], ["W", 0.8331, 0.0376, 0.0555], ["Se", 0.4992, 0.704, 0.9953], ["Se", 0.5003, 0.7031, 0.1151], ["W", 0.6668, 0.2036, 0.0564], ["Se", 0.3339, 0.8708, 0.9959], ["Se", 0.3342, 0.8713, 0.1154], ["W", 0.8345, 0.5398, 0.056], ["Se", 0.5023, 0.2047, 0.9962], ["Se", 0.5, 0.2043, 0.1159], ["W", 0.001, 0.871, 0.0554], ["Se", 0.6673, 0.5368, 0.9954], ["Se", 0.6671, 0.5388, 0.1151], ["W", 0.0014, 0.3715, 0.0562], ["Se", 0.6664, 0.0375, 0.996], ["Se", 0.6669, 0.0365, 0.1159], ["O", 0.0744, 0.4541, 0.6312], ["Ge", 0.1838, 0.9003, 0.4712], ["Ga", 0.6101, 0.6399, 0.2372], ["Ge", 0.4197, 0.7651, 0.6175], ["Ga", 0.6117, 0.8648, 0.2891], ["Ga", 0.5682, 0.498, 0.7377], ["Ge", 0.5692, 0.7077, 0.8081], ["Ga", 0.9733, 0.0347, 0.4467], ["O", 0.3859, 0.4127, 0.7565], ["Ge", 0.6386, 0.3942, 0.6427], ["O", 0.0513, 0.1905, 0.2848], ["O", 0.9667, 0.5178, 0.3838], ["O", 0.2285, 0.971, 0.3583], ["Ge", 0.9836, 0.2927, 0.779], ["O", 0.562, 0.437, 0.4666], ["O", 0.7623, 0.9556, 0.5581], ["O", 0.1612, 0.3952, 0.5471], ["Ge", 0.2084, 0.0743, 0.8577], ["O", 0.7015, 0.1189, 0.7323], ["O", 0.266, 0.085, 0.6213], ["O", 0.6668, 0.6555, 0.3034], ["O", 0.7906, 0.5426, 0.6238], ["O", 0.8367, 0.8865, 0.4735], ["O", 0.9793, 0.9117, 0.782], ["Ga", 0.0562, 0.9275, 0.3626], ["Ge", 0.7276, 0.5457, 0.4887], ["Ga", 0.9378, 0.5095, 0.6147], ["O", 0.4895, 0.8239, 0.6743], ["O", 0.02, 0.6604, 0.5789], ["O", 0.2834, 0.1637, 0.8039], ["O", 0.0959, 0.4553, 0.3036], ["Ge", 0.6424, 0.1272, 0.6758], ["O", 0.0073, 0.5794, 0.6837], ["O", 0.3496, 0.0149, 0.454], ["O", 0.9998, 0.1533, 0.6056], ["O", 0.6167, 0.0305, 0.2939], ["O", 0.7105, 0.5086, 0.7679], ["Ge", 0.5708, 0.3378, 0.3539], ["O", 0.5576, 0.4578, 0.6762], ["O", 0.8138, 0.223, 0.8993], ["Ge", 0.802, 0.8379, 0.5315], ["Ga", 0.1071, 0.0814, 0.2507], ["Ga", 0.1251, 0.3606, 0.4786], ["O", 0.7644, 0.9272, 0.7287], ["O", 0.9765, 0.0298, 0.3805], ["O", 0.4628, 0.0503, 0.5845], ["Ga", 0.7799, 0.2984, 0.849], ["O", 0.2618, 0.3264, 0.6289], ["O", 0.9753, 0.9898, 0.6628], ["O", 0.4616, 0.8011, 0.4471], ["O", 0.5267, 0.7628, 0.3451], ["O", 0.8392, 0.4831, 0.3074], ["Ge", 0.3683, 0.0574, 0.3931], ["O", 0.1919, 0.8991, 0.5341], ["O", 0.2396, 0.5759, 0.723], ["O", 0.6955, 0.3969, 0.8589], ["O", 0.9878, 0.3228, 0.7169], ["Ge", 0.0433, 0.7351, 0.711], ["Ga", 0.0129, 0.5467, 0.4466], ["O", 0.8575, 0.2168, 0.3419], ["O", 0.717, 0.3062, 0.6645], ["O", 0.7954, 0.9344, 0.3018], ["O", 0.5072, 0.8407, 0.5669], ["O", 0.1532, 0.7358, 0.4537], ["Ga", 0.9155, 0.0941, 0.3319], ["O", 0.1789, 0.8851, 0.6943], ["O", 0.7418, 0.4319, 0.5273], ["O", 0.3411, 0.1357, 0.8983], ["O", 0.3158, 0.4204, 0.2755], ["Ga", 0.3189, 0.9676, 0.6525], ["O", 0.2933, 0.353, 0.4615], ["O", 0.8767, 0.3457, 0.5784], ["O", 0.714, 0.7877, 0.6419], ["O", 0.6164, 0.6071, 0.8403], ["O", 0.5016, 0.3072, 0.2974], ["O", 0.1596, 0.3416, 0.7899], ["O", 0.0117, 0.1846, 0.4779], ["O", 0.5337, 0.3241, 0.594], ["Ge", 0.0157, 0.8002, 0.8127], ["O", 0.4345, 0.4856, 0.5457], ["O", 0.1581, 0.1623, 0.7138], ["O", 0.9837, 0.999, 0.2034], ["O", 0.9073, 0.1207, 0.7903], ["O", 0.8857, 0.6792, 0.8478], ["Ge", 0.7315, 0.026, 0.7762], ["Ga", 0.0144, 0.3078, 0.5882], ["O", 0.7078, 0.0669, 0.6299], ["Ge", 0.3065, 0.4503, 0.5866], ["O", 0.3564, 0.5926, 0.6218], ["O", 0.8067, 0.7327, 0.2304], ["Ga", 0.8546, 0.8071, 0.2934], ["Ge", 0.7298, 0.5439, 0.8292], ["O", 0.9091, 0.7537, 0.3521], ["Ge", 0.241, 0.2485, 0.7634], ["O", 0.9284, 0.3858, 0.8091], ["Ge", 0.4045, 0.3402, 0.2549], ["Ga", 0.1425, 0.1485, 0.6455], ["O", 0.2783, 0.801, 0.6193], ["O", 0.0392, 0.9409, 0.2939], ["O", 0.2849, 0.1817, 0.2343], ["Ge", 0.585, 0.8366, 0.4044], ["O", 0.4169, 0.2407, 0.3908], ["O", 0.3505, 0.2033, 0.5253], ["Ga", 0.6214, 0.7924, 0.694], ["O", 0.8596, 0.5944, 0.4471], ["Ga", 0.8487, 0.5827, 0.3733], ["O", 0.4733, 0.076, 0.6838], ["O", 0.052, 0.7064, 0.7714], ["Ga", 0.2961, 0.6932, 0.4687], ["O", 0.165, 0.2972, 0.3676], ["O", 0.2573, 0.6773, 0.533], ["Ge", 0.4187, 0.3683, 0.5026], ["Ge", 0.5849, 0.6257, 0.3593], ["O", 0.9385, 0.3881, 0.4825], ["O", 0.6602, 0.5076, 0.3741], ["O", 0.5248, 0.4654, 0.218], ["O", 0.3969, 0.6413, 0.8166], ["Ge", 0.1864, 0.7587, 0.5625], ["Ge", 0.4037, 0.1623, 0.5785], ["Ga", 0.9282, 0.9244, 0.7225], ["O", 0.7129, 0.6585, 0.5272], ["Ge", 0.0909, 0.4823, 0.6929], ["Ge", 0.7982, 0.3172, 0.5203], ["O", 0.6519, 0.8813, 0.8151], ["O", 0.1512, 0.9015, 0.85], ["Ge", 0.1684, 0.3554, 0.3089], ["O", 0.5591, 0.7648, 0.2357], ["Ga", 0.3218, 0.3425, 0.3971], ["O", 0.7065, 0.0046, 0.3971], ["Ga", 0.9352, 0.4019, 0.3324], ["O", 0.4847, 0.0265, 0.3682], ["O", 0.0821, 0.9477, 0.4413], ["O", 0.0826, 0.1077, 0.8767], ["O", 0.8982, 0.7467, 0.6948], ["O", 0.6849, 0.1477, 0.5183], ["Ga", 0.834, 0.725, 0.6297], ["Ga", 0.6214, 0.0231, 0.5669], ["Ga", 0.6693, 0.1183, 0.3595], ["O", 0.5733, 0.6663, 0.7443], ["O", 0.6747, 0.114, 0.8218], ["O", 0.6846, 0.2881, 0.3697], ["O", 0.4249, 0.4904, 0.3633], ["Ga", 0.845, 0.9827, 0.6178], ["O", 0.1742, 0.5207, 0.4475], ["O", 0.6498, 0.7232, 0.4117], ["O", 0.9094, 0.8513, 0.5809], ["Ga", 0.3037, 0.5202, 0.7717], ["H", 0.5277, 0.0196, 0.2901], ["H", 0.8531, 0.8098, 0.2085], ["H", 0.8688, 0.5306, 0.2774], ["H", 0.9485, 0.0551, 0.1921], ["H", 0.0061, 0.0728, 0.8551], ["H", 0.6558, 0.0618, 0.8511], ["H", 0.8581, 0.2834, 0.9258], ["H", 0.422, 0.2121, 0.8857]]}, "definitions": "The barrier for holes is the channel's valence edge less the insulator's, and that for electrons is the insulator's conduction edge less the channel's. By our own rule, the glass's valence edge passes over one filled level for every 20 anions, which in oxides usually puts it 0.2 to 0.7 eV under the highest, and with nitrogen can put it further. Its conduction edge passes over up to as many empty levels that are spread over fewer than ten atoms.", "run_times": ["r²SCAN and HSE06 on the channel in our DFT code, 2 runs (3 to 12 atoms): 24 to 45 s each on 16 vCPUs (AMD EPYC, Intel Xeon).", "melt, quench and vibrations of the glass with PET-MAD, 6 runs (121 atoms): 2,580 to 3,208 s each on 4 vCPUs (AMD EPYC).", "r²SCAN relaxation of the glass in our DFT code, 6 runs (121 atoms): 182 to 1,149 s each on 16 vCPUs (AMD EPYC, Intel Xeon).", "levels of the glass in our DFT code, once with HSE06 and twice with dielectric-dependent PBE0, 6 runs (121 atoms): 630 to 1,525 s each on 16 vCPUs (AMD EPYC, Intel Xeon).", "melt and quench of the film with PET-MAD, 16 runs (155 atoms): 2,557 to 3,363 s each on 4 vCPUs (AMD EPYC).", "relaxation of the sheet on the film with PET-MAD and D3, 16 runs (191 atoms): 334 to 988 s each on 4 vCPUs (AMD EPYC).", "r²SCAN+rVV10 relaxation of the stack in our DFT code, 16 runs (191 atoms): 135 to 217 s each on 16 vCPUs (AMD EPYC, Intel Xeon)."]}